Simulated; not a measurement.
{"formula": "Ti5SnSi2", "space_group": "I4/mcm", "property": "electric field gradients and quadrupole couplings", "method": {"name": "r²SCAN", "program": "dft", "known_error": "In our tests on 74 crystals, none a known magnet or with a U, 83 quadrupole couplings lay typically 10% from the measured ones, but small ones can be far off, and in four salts with nearly degenerate d orbitals Fe's Mössbauer splittings were mostly 1.6 to 3 times too large."}, "notes": ["The gradients are for atoms at rest. Vzz is the tensor's principal value of largest size. A coupling is the size of eQVzz/h, for the isotope's tabulated quadrupole moment Q (Stone, IAEA, INDC(NDS)-0833, 2021). A site's number counts its element's sites in the structure's order.", "Spin–orbit coupling is left out, which can move the gradients at and beside Sn. In our tests it moved some heavy elements' by next to nothing, and Bi's in Bi₂Se₃ by over half.", "The gradients are those of the magnetic state, whose order, uneven filling of the orbitals or slight distortion can give a site a gradient or an asymmetry that the structure's symmetry forbids. Where it makes a site's atoms differ, the largest is given. An NQR line leaves out the hyperfine field of that order, which would split it.", "The remaining notes are on the crystal's structure and ground state.", "r²SCAN can give a metal moments that are too large, or that the real one lacks, and can choose the wrong order."], "caution": "Some of these results are doubtful; see the notes after them.", "structure": {"cell": {"a": 6.682, "c": 11.927}, "sites": [["Ti", "4c", 0, 0, 0], ["Ti", "16l", 0.1639, 0.6639, 0.1427], ["Sn", "4a", 0, 0, 0.25], ["Si", "8h", 0.3696, 0.8696, 0]], "relaxed_in": "r²SCAN", "starting_structure": "a calculated one from the Alexandria database"}, "values": {"sites": {"Ti1": {"Vzz_1e21_V_per_m2": 4.2, "asymmetry": 0.0, "Vzz_axis": "along c", "isotope": "49Ti", "quadrupole_coupling_size_MHz": 25.1, "highest_NQR_line_MHz": 5.37}, "Ti2": {"Vzz_1e21_V_per_m2": -0.98, "asymmetry": 0.37, "Vzz_axis": "at 85° to its shortest bond (to Si)", "isotope": "49Ti", "quadrupole_coupling_size_MHz": 5.86, "highest_NQR_line_MHz": 1.24}, "Sn": {"Vzz_1e21_V_per_m2": 4.26, "asymmetry": 0.0}, "Si": {"Vzz_1e21_V_per_m2": 2.31, "asymmetry": 0.26}}}, "ground_state": {"method": "r²SCAN", "program": "dft", "energy_above_hull_meV_per_atom": 34, "magnetic_order": "antiferromagnetic"}, "notes_on_the_results": {"notes": ["At Sn and Si, a coarser mesh of k-points may change the gradient by up to a quarter, or by 0.04 × 10²¹ V/m² where it is small."]}, "run_times": {"this_property": ["r²SCAN single point with electric field gradients, 2 runs (32 atoms, spin-polarised): 34 s (100 k-points) and 45 s (192 k-points) on 16 vCPUs (AMD EPYC)."]}}